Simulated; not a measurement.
{"formula": "KBiS2", "space_group": "R-3m", "property": "point defect", "of": {"defect": "interstitial Bi"}, "method": {"name": "HSE06 supercell at one k-point, with the atoms held where r²SCAN+rVV10 left them after a search in PBEsol, and corrected for its size", "program": "VASP 6.6.1, with our DFT code for the band gap and the permittivities, and pydefect 0.10.1 for the correction"}, "notes": ["Charges from +5 to +1 were calculated, in a supercell of 48 atoms whose images lie 11.3 Å apart. There, at one mean-value k-point, away from Γ, VASP relaxed 19 defect structures with PBEsol, and then, with r²SCAN+rVV10, the best at each charge that the defect held. A relaxation stops, often at its first step in the second functional, once it is predicted to gain under 4 meV more in the first or 8 meV in the second, and that gain is counted. One that runs out of steps may have up to 50 meV left. The size correction (after Kumagai and Oba) uses a static permittivity of 8 to 60 by axis.", "Each charge's spin was chosen at a k-point that splits degenerate levels, and in PBEsol unless another came close there, so a higher one may be the true one. Only its likeliest places were calculated, so a lower one may have been missed. Only the nearest neighbours are listed, so longer bonds may be left out.", "The remaining notes are on the crystal's structure and ground state.", "Without spin–orbit coupling, the gap in r²SCAN+rVV10 of a compound of Pb, Bi or Po can be far wider than the real one, as it is in PbTe and Bi₂Te₃.", "With spin–orbit coupling a gap in r²SCAN+rVV10 is usually too narrow, so it needn't be nearer the real one than the gap without."], "caution": "Some of these results are doubtful; see the notes after them.", "values": {"host_band_gap_eV": 2.14, "stable_charges": null, "transition_levels": [{"charges": "+5/+4", "above_valence_band_eV": 0.12, "below_conduction_band_eV": 2.01}, {"charges": "+4/+3", "above_valence_band_eV": 0.13, "below_conduction_band_eV": 2.01}, {"charges": "+3/+1", "above_valence_band_eV": 1.01, "below_conduction_band_eV": 1.13}, {"charges": "+1/0", "above_valence_band_eV": null, "below_conduction_band_eV": null}]}, "structure": {"cell": {"a": 4.105, "c": 22.032}, "sites": [["K", "3a", 0, 0, 0], ["Bi", "3b", 0, 0, 0.5], ["S", "6c", 0, 0, 0.2382]], "relaxed_in": "r²SCAN+rVV10", "starting_structure": "a measured one from the Crystallography Open Database"}, "ground_state": {"method": "r²SCAN+rVV10", "program": "our DFT code", "energy_above_hull_meV_per_atom": 0, "magnetic_order": "none"}, "notes_on_the_results": {"notes": ["VASP then ran HSE06 on five of the defect's structures and on the perfect cell, with the atoms held. Those are the states that were stable in r²SCAN or might become so, and the hybrid hasn't tested any other charge. The valence-band top is the perfect cell's highest level, moved by r²SCAN's step from its k-point to the true top, and the gap of 2.1 eV is HSE06's by our DFT code. These values leave out spin–orbit coupling, which narrows the ground state's gap by 0.55 eV.", "The study in r²SCAN has these doubts. No charge more negative than +1 was calculated. The defect may rearrange again to take more carriers, so which of those are stable isn't known. The hybrid ran only on its structures, so a level beside a charge of 0 isn't settled here either.", "As the Fermi level rises through the gap, the defect's charge seems to go from +5 to +4, then +3, then +1, then 0. (+5/+4) lies 0.12 eV above the valence-band top and 2.01 eV below the conduction-band bottom. (+4/+3) lies 0.13 eV above the valence-band top and 2.01 eV below the conduction-band bottom. (+3/+1) lies 1.01 eV above the valence-band top and 1.13 eV below the conduction-band bottom. It takes more than one electron at once (negative U), and there the charge +2 lies 0.32 eV higher. (+1/0) is shallow: no supercell had that charge, and a hydrogen-like model with a calculated band mass of 0.28 free-electron masses binds it by under 0.01 eV. No negative state was found to be stable in the gap.", "Counting from the valence-band top, the study from r²SCAN+rVV10's energies, in the same gap, has (+3/+1) at 0.94 eV; (+1/0) shallow, under 0.01 eV from the conduction-band bottom by a hydrogen-like model. Not all of that study's levels are settled.", "At a charge of +3, it has 4 S at 2.58 to 2.91 Å and 1 K at 3.14 Å. At a charge of +4, with one unpaired electron and 76% of the atoms' spin on four S, it has 4 S at 2.54 to 2.59 Å and 1 Bi at 3.08 Å, and 3 Bi atoms have moved 0.5 to 0.7 Å away from it. At a charge of +1, it has 3 S at 2.67 Å and 1 Bi at 2.94 Å, and one Bi atom has moved 1.5 Å away from it. At a charge of +5, it has 4 S at 2.47 Å.", "No run was made at a charge of 0, so a deeper state there isn't ruled out. No run was made at a negative charge, since the search stops where PBEsol shows no level of the defect's own for more electrons, so such a state isn't ruled out. That near the valence-band top, and at so high a charge, (+5/+4) and (+4/+3) may not lie in the gap at all, given the error of the correction for the cell's size. At a charge of +5 the correction for the cell's size is 2.8 eV. It takes the charge as a point, and hasn't been tested here at so high a charge, so what rests on that state is less sure than usual. No search was made for a distortion that traps its electron on the host's atoms, and one so light is taken to stay free.", "The charge +4 is stable by only 0.01 eV, which is within this method's error, so it may not be stable at all.", "The remaining notes are on the crystal's structure and ground state.", "Learned potentials relaxed some other structures of this formula and put them higher, and DFT didn't calculate them, so one may still be lower."], "on_the_method": {"known_error": "This sort of defect wasn't checked systematically, but donors' levels deeper than 0.1 eV were 0.3 eV from measured ones on average, and anion vacancies' 0.5 eV."}}, "run_times": {"this_property": ["Our DFT code, r²SCAN single point, 2 runs (4 atoms): 4 s (100 k-points) and 6 s (392 k-points) on 4 vCPUs (AMD EPYC).", "Our DFT code, r²SCAN single point with band energies, 4 runs (4 atoms, 100 k-points): from 4 s (bands at 15 k-points) to 7 s (bands at 69 k-points) on 4 vCPUs (AMD EPYC), summing to 22 s.", "Our DFT code, HSE06 single point with band energies (4 atoms, 100 k-points, bands at 5 k-points): 34 s on 16 vCPUs (AMD EPYC).", "Our DFT code, r²SCAN single point with band energies (4 atoms, 196 k-points, bands at 4 k-points): 7 s on 4 vCPUs (AMD EPYC).", "Our DFT code, r²SCAN DFPT Γ-point phonons, permittivity and Born charges with their ground state (4 atoms, 196 k-points, further k-points of its own for the field's response): 22 s on 4 vCPUs (AMD EPYC).", "Our DFT code, r²SCAN DFPT Γ-point phonons with their ground state (4 atoms, 578 k-points): 13 s on 16 vCPUs (AMD EPYC).", "pydefect, finite-size charge corrections, 29 runs: 2 to 3 s each on 4 vCPUs, summing to 64 s.", "Its runs, timed or not, include those on the perfect crystal, and the semilocal search for the defect's structures."]}}